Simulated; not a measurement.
{"formula": "HfRhPdGa", "space_group": "F-43m", "property": "plasma frequency and Fermi velocity", "method": {"name": "r²SCAN", "program": "The DFT code and BoltzTraP2 26.3.1", "known_error": "In our tests on 28 metals, its plasma frequencies missed the measured ones by 13% in the median and were mostly too high, most of all in the magnets Fe and FeSn, at 1.7 and 2.6 times the measured."}, "notes": ["BoltzTraP2 interpolated the bands from 120 irreducible k-points. The sums over the Fermi surface are at 300 K, without spin–orbit coupling. The plasma frequency is Drude's, unscreened. All electrons are taken to have one mean free path λ, which isn't calculated. Correlations that make electrons heavier are left out."], "values": {"plasma_frequency_eV": 4.76, "rms_fermi_velocity_1e5_m_per_s": 4.82, "resistivity_times_mean_free_path_1e-16_ohm_m2": 11.0}, "structure": {"cell": {"a": 6.321}, "sites": [["Hf", "4a", 0, 0, 0], ["Rh", "4c", 0.25, 0.25, 0.25], ["Pd", "4d", 0.75, 0.75, 0.75], ["Ga", "4b", 0.5, 0.5, 0.5]], "relaxed_in": "r²SCAN", "starting_structure": "a calculated one from the Alexandria database"}, "ground_state": {"method": "r²SCAN", "program": "dft", "energy_above_hull_meV_per_atom": 74, "magnetic_order": "none"}, "notes_on_the_results": {"notes": ["On their own k-mesh, these sums have 0.59 states per eV and atom at the Fermi level."]}, "run_times": {"this_property": ["r²SCAN single point with band energies, 3 runs (4 atoms, 9×9×9 k-mesh): from 7 s (bands at 56 k-points) to 19 s (bands at 320 k-points) on 4 vCPUs (Intel Xeon), summing to 35 s.", "BoltzTraP2, band interpolation and Boltzmann transport, 2 runs (4 atoms, 3 bands): 4 s (56 irreducible k-points) and 5 s (120 irreducible k-points) on 4 vCPUs (AMD EPYC).", "Together these used 2.9 vCPU-minutes."]}}